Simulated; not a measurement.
{"formula": "Tl2Ag2CdF6", "space_group": "C2/m", "property": "band gap", "method": {"name": "HSE06, without phonons or spin–orbit coupling, but for the values that name the coupling", "program": "dft", "known_error": "In our tests on 80 compounds of Cu or Ag, HSE06 missed the measured gap by 0.35 eV on average, and was usually too narrow."}, "notes": ["HSE06's band edges were sought on its k-mesh, at points where the ground state's bands lie at or near their edges, and where its own levels pointed to a narrower gap. So a place that symmetry doesn't fix is usually taken from those bands, and is only rough.", "The change that spin–orbit coupling makes to the gap is from HSE06 made self-consistent with it.", "In our tests on five halides of Tl or Pb, HSE06's gap with the coupling was 0.4 to 1.0 eV narrower than the measured one.", "Coordinates of k are in the reciprocal axes of the conventional cell."], "caution": "The crystal's structure or ground state is in some doubt; see the notes after the results.", "structure": {"cell": {"a": 11.367, "b": 5.795, "c": 7.199, "beta": 123.32}, "sites": [["Tl", "4i", 0.2349, 0, 0.7837], ["Ag", "4i", 0.4199, 0, 0.5997], ["Cd", "2a", 0, 0, 0], ["F", "4i", 0.2141, 0, 0.2987], ["F", "8j", 0.0829, 0.2552, 0.8652]], "relaxed_in": "r²SCAN", "starting_structure": "a calculated one from the Alexandria database"}, "values": {"band_gap_eV": 3.78, "gap_type": "indirect", "valence_top_at": "near k = (0.99, 0.37, −0.52)", "conduction_bottom_at": "zone-boundary point k = (1, 0, 0)", "least_direct_gap_eV": 3.93, "least_direct_gap_at": "near k = (1.14, 0, −0.19)", "band_gap_with_spin_orbit_eV": 3.7, "least_direct_gap_with_spin_orbit_eV": 3.83}, "ground_state": {"method": "r²SCAN", "program": "dft", "energy_above_hull_meV_per_atom": 61, "band_gap_eV": 2.88, "band_gap_with_spin_orbit_eV": 2.79, "magnetic_order": "none"}, "notes_on_the_results": {"notes": ["The remaining notes are on the crystal's structure and ground state.", "Started from a learned potential's guess instead, DFT relaxes the crystal into another form, with space group C2/m and 17.43 Å³ per atom, which is 4 meV per atom lower."]}, "run_times": {"this_property": ["HSE06 single point with band energies, 2 runs (11 atoms): 10 s (3×3×3 k-mesh, bands at 3 k-points) and 30 s (48 k-points, bands at 7 k-points) on 16 vCPUs (Intel Xeon).", "HSE06+SOC single point with band energies (11 atoms, 3×3×3 k-mesh, bands at 3 k-points): 86 s on 16 vCPUs (Intel Xeon).", "Together these used 34 vCPU-minutes."]}}